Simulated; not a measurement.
{"film": "amorphous In–Ga–Zn oxide (In:Ga:Zn = 10:1:1)", "defect": "one added H", "series": "Added H atoms in amorphous In–Ga–Zn oxide (In:Ga:Zn = 10:1:1), from site to site", "method": "Plane-wave PAW DFT in our DFT code, at the one k-point (¼, ¼, ¼) and at the film's own fixed lattice. r²SCAN found the structures, with the middle of a smooth cutoff at 330 eV in the searches and then at 540 eV. HSE06, DD-PBE0 and HISS are single points at those structures, at 510 eV. DD-PBE0 has 1/ε∞ = 0.25 of exact exchange, by the film's calculated ε∞, and HISS is a double range-separated hybrid. An even number of electrons was relaxed without spin, and then tested for a lower magnetic state in r²SCAN, but in the hybrids only at saddles with a narrow gap. \"HSE06, relaxed\" is no single point, but has each structure converged again in HSE06. At each charge DFT relaxed starting structures about the site, and for a full shell that stayed there a learned potential proposed more. The lowest form at the site was taken, which needn't be the lowest in the cell. Where hops were searched, it then settled, step by step, into any lower minimum that it reaches with its electrons kept, either over less than 0.2 eV or, if that minimum is no hop away, by a way no higher than its lowest hop. Values are for the settled form unless they say otherwise. H was searched throughout one sphere, of radius 3.5 Å about an O, so its forms lie at different places. At +1 it's a hydroxyl. At −1 it was searched as H⁻ on metal, and separately as a hydroxyl beside two electrons that metals trap within 4.2 Å of the H, and a level takes the lower of those in each method unless it says otherwise. That second search mostly began by drawing two metals together as the O between them made way. It had no learned potential, hops or settling, so how fast its form arises is unknown, and charge 0 wasn't started from it. A formation energy has the Fermi level at the conduction edge, counts O from ½O₂ and H from ½H₂ at rest, and has Kumagai and Oba's correction for a charge's images. A level (q/q′) is the Fermi level at which those charges tie. Levels are counted from the same method's conduction edge in the perfect cell, with its atoms at rest, so a negative one is in the gap and a positive one in the band. That edge is at Γ, from a 2×2×2 mesh. Electrons that spread over more than a quarter of the atoms are the band's, and give no value. Atoms' shares and charges, lengths and harmonic wavenumbers are r²SCAN's. A free energy adds the ideal gas and three modes for each atom that comes or goes, and no other change in the film's vibrations or edges. To see whether the glass itself had relaxed, each full shell's form was undone, with any missing O put back in the best of up to 25 holes. A form one hop away wasn't, and may include such a gain. It's the end of one of the lowest few hops, and others may end lower. In, Ga and Zn count as bonded to O within 2.65, 2.35 and 2.5 Å, and to H within 2.45, 2.2 and 2.25. A bond to O is broken or made if it passes that by 0.15 Å on both sides. Coordinates are in Å from the O, the vacant site, the H or the middle of two H.", "film's_making": "The film is modelled by 7 cubic, periodic and stoichiometric cells of 177 atoms, with no surface and no hydrogen of their own. A learned potential cooled each from a melt, at 30 K/ps from 1,900 to 700 K, at no pressure. Most compositions were cooled more slowly, but those like this one then tend to crystallise. 1 more of this film's cells was dropped for beginning to crystallise. r²SCAN relaxed the cells to zero pressure, though a cube keeps a shear stress of about 1 GPa, and aged them: it put a vacancy (neutral, and +2) or a proton at each O, or a hydride beside each metal atom, relaxed, undid that and relaxed again, and kept any form that was over 0.04 eV lower with no O–O or metal–metal bond. A wider search can still find lower ones. A sputtered or ALD film isn't made so, and its structure may differ.", "known_errors": "At 34 sites r²SCAN's search was repeated with twice the effort and another seed. Of their 60 forms, 49 kept their energy within 0.05 eV. Seven came out lower, by up to 0.4 eV (about 30% of r²SCAN's gap), and four higher, by up to 0.75. Forms in five compositions were relaxed again in cells eight times as large, in r²SCAN at the lower cutoff and with no new search. Some bare vacancies then gave their electrons to the band, and fell by 0.4 to 1.5 eV (30% of r²SCAN's gap or more), so the small cell can hold forms that a film wouldn't. They were all three neutral ones whose filled level lay within 0.3 eV of the conduction edge, three of 13 from there to 0.7, and seven of nine at +1 within 0.6, but none of 13 deeper forms. With electrons kept at the defect, 39 levels moved by 0.05 eV (root mean square; 4% of that gap), and 81 formation energies by 0.06, but 20 others, in which more than five atoms move over 0.5 Å, by 0.18 (15%). At the same structures, 16 r²SCAN levels differed in VASP by 0.04 eV, and 40 formation energies by 0.07 (root mean squares; 3 and 5% of the gap). From each method's conduction edge, 29 levels lay on average 0.57 eV higher in r²SCAN than in the RPA with G₀W₀'s edge, and 0.40 higher in HSE06 (19 and 14% of G₀W₀'s gap). DD-PBE0's and HISS's differed from the RPA's by 2 and 5% of it (root mean squares), though their gaps are 17% wider. Those tests were made before the hydroxyl was searched at −1. With about twice the starts its energy stayed within 0.05 eV at 17 of 24 sites, fell at six, by up to 0.3 eV (about 25% of r²SCAN's gap), and rose at one, by 0.4. A site then also starts from the whole cell's other minima, which lowered about one in eight, by a median of 0.3 eV and up to 1.2. Others may be missed by as much. In cells eight times as large, 20 forms with two electrons trapped beside one H were relaxed again too. Five of the nine whose filled level lay over r²SCAN's conduction edge or within 0.3 eV of it gave them to the band, but none of 11 deeper ones. With their electrons kept, their levels moved by 0.05 eV (root mean square; 3% of r²SCAN's gap). With the hydroxyl, 13 r²SCAN levels differed in VASP by 0.02 eV (2% of the gap), and 11 lay on average 0.57 eV over the RPA's, HSE06's 0.36 over, DD-PBE0's 0.04 under and HISS's 0.06 over (19, 12, 1 and 2% of G₀W₀'s gap). The correction for images puts its whole charge at the H, which by a model of two point charges lowers its level by about 0.02 eV.", "lab_check": "We found no measured thermodynamic level or formation energy of this defect in an amorphous film, so those and their trends with composition are unchecked. r²SCAN and HSE06 make H a shallow donor in crystalline ZnO, In₂O₃ and β-Ga₂O₃, as H or muonium is observed to be, while DD-PBE0 and HISS put its (+1/−1) level 0.3 eV under β-Ga₂O₃'s conduction edge. In dense amorphous InGaZnO₄ each method makes the lowest H⁺ stabler than the lowest H⁻ up to the conduction edge, in all eight cells, and in HSE06 no neutral atom was stable at any of 58 sites, as measured carriers and muons imply. A hydroxyl beside two trapped electrons, which was searched after that check, is stabler than the cell's lowest H⁺ at the edge in one of them in DD-PBE0 and HISS, and in none in r²SCAN or HSE06. With no bar set, H⁻'s filled level there (at the 50 or so sites where it stood out from the valence band) was on average 27% shallower in HSE06 than a measured state that grows with H but may be OH's, and 3 to 6% deeper in HISS and DD-PBE0. Five of hydrogen's harmonic wavenumbers in crystalline ZnO and In₂O₃ were 5.3% from measured ones in r²SCAN (root mean square, with the stretches' anharmonicity taken out), which just misses our bar of 5%. HSE06's gap of amorphous InGaZnO₄ is 21% under measured ones, and DD-PBE0's and HISS's are 8 to 9% over.", "cell": {"atoms": "In60 Ga6 Zn6 O105", "side_Å": 13.31, "film's_density_g/cm³": 6.57}, "site": "cell 6, site 125, an O that was chosen at random, apart from its cell's others", "cell's_gap_eV": {"r²SCAN": 1.04, "HSE06": 2.03, "DD-PBE0": 2.72, "HISS": 2.94, "HSE06, relaxed": 2.1}, "calculated_static_permittivity_in_the_correction": 14.6, "charges": [{"charge": "+1", "starting_structures": "57, of which 16 went to another place or bonding", "hydrogen_is": "a hydroxyl", "hydrogen": [{"nearest_O_Å": 0.996, "next_O_Å": 1.77, "between_those_O_Å": 2.75, "nearest_O's_metals": "Ga at 1.86 Å (5 O), In at 2.24 Å (6 O)", "Bader_charge_e": 0.62}], "from_the_chosen_site_Å": 5.28, "film's_change": {"furthest_move": "Ga by 1.25 Å", "move_over_0.5_Å": "1 Ga and 5 O", "bonds_broken": "2 In–O and 1 Ga–O", "bonds_made": "3 In–O and 1 Ga–O"}, "atoms_within_3.5_Å_xyz": "H 0.00 0.00 0.00; O 0.08 0.91 0.40; O 0.24 -1.53 -0.85; Ga -1.34 1.18 1.57; O 1.49 -1.23 1.66; In 2.23 -1.24 -0.39; O -1.71 0.78 -1.79; In -0.69 2.46 -1.02; In -0.65 -0.90 -2.68; O -2.83 -0.03 1.10; Zn -1.01 -3.02 -0.63; In 2.34 0.47 2.43", "H's_wavenumbers_cm⁻¹": [3105, 1177, 960], "formation_energy_eV": {"r²SCAN": -1.54, "HSE06": -1.64, "DD-PBE0": -1.34, "HISS": -1.57, "HSE06, relaxed": -1.59}, "of_which_the_images'_correction_in_r²SCAN_eV": 0.07}, {"charge": "0", "searched_without": "any start from the hydroxyl beside trapped electrons, which with one electron may be a form too, and the lowest", "starting_structures": "2, of which 2 gave electrons to the conduction band", "no_form": "r²SCAN found none here, and the hybrids weren't tried."}, {"charge": "−1", "searched_as": "H⁻ on metal", "starting_structures": "45, of which 6 went to another place or bonding and 15 gave electrons to the conduction band", "hydrogen_is": "H on metal", "hydrogen": [{"nearest_O_Å": 2.501, "its_metals": "Zn at 1.78 Å (5 O), In at 1.92 Å (6 O)", "Bader_charge_e": -0.45}], "from_the_chosen_site_Å": 4.66, "film's_change": {"furthest_move": "O by 0.80 Å", "move_over_0.5_Å": "3 O", "bonds_broken": "2 In–O and 1 Zn–O", "bonds_made": "2 In–O"}, "atoms_within_3.5_Å_xyz": "H 0.00 0.00 0.00; Zn 0.77 0.56 -1.50; In -1.22 -1.48 -0.17; O -2.26 0.25 1.04; O -0.14 -1.17 -2.28; O 2.61 -0.34 -0.79; O -1.06 1.47 -2.10; O 1.51 2.37 -0.11; In -2.20 1.78 -0.35; O -0.81 -1.90 2.16; O 0.31 -3.03 -0.31; O 0.53 0.87 3.04; In -1.37 -0.01 3.00; In 0.79 2.70 1.93; O -2.90 -0.75 -1.73", "H's_wavenumbers_cm⁻¹": [1257, 1045, 656], "highest_filled_Kohn–Sham_level_with_over_8%_on_H,_where_near_or_over_the_valence_edge_eV": {"r²SCAN": -0.52, "HSE06": -1.32, "DD-PBE0": -1.99, "HISS": -2.04}, "formation_energy_eV": {"r²SCAN": 1.92, "HSE06": 1.93, "DD-PBE0": 1.62, "HISS": 1.65}, "of_which_the_images'_correction_in_r²SCAN_eV": 0.1, "a_lower_form_one_hop_away": {"hop": "H moves among the metals", "barrier_in_r²SCAN_eV": 0.74, "formation_energy_eV": {"r²SCAN": 0.87, "HSE06": 0.74, "DD-PBE0": 0.43, "HISS": 0.26, "HSE06, relaxed": 0.69}}, "to_add_for_a_free_energy_eV": {"for its H, against 0.05 bar of H₂": {"100 °C": 0.3}}}, {"charge": "−1", "searched_as": "a hydroxyl beside two trapped electrons", "starting_structures": "93, of which 75 gave electrons to the conduction band, 3 went to another place or bonding and 4 trapped their charge elsewhere in the film", "hydrogen_is": "a hydroxyl", "hydrogen": [{"nearest_O_Å": 0.988, "next_O_Å": 1.8, "between_those_O_Å": 2.76, "nearest_O's_metals": "Zn at 2.14 Å (4 O), In at 2.24 Å (6 O), In at 2.38 Å (6 O)", "Bader_charge_e": 0.6}], "trapped_electrons": {"of_the_highest_filled_level": "In with 3 O has 19% (and gains 0.71 e), Ga with 3 O has 13% (and gains 0.46 e)", "closest_of_those_metals": "In–Ga at 2.69 Å, against 3.38 in the perfect film"}, "from_the_chosen_site_Å": 1.83, "film's_change": {"furthest_move": "O by 2.57 Å", "move_over_0.5_Å": "3 O and 2 In", "bonds_broken": "5 In–O, 1 Ga–O and 1 Zn–O", "bonds_made": "4 In–O"}, "atoms_within_3.5_Å_xyz": "H 0.00 0.00 0.00; O -0.27 0.11 -0.95; O -0.02 -0.12 1.79; In -2.06 0.10 1.64; In 2.53 -0.76 0.05; In -1.81 -1.34 -1.70; O 2.35 1.01 1.25; In -1.29 2.22 -1.32; Zn 0.69 0.28 -2.85; O 1.52 -2.41 0.90; O -2.66 -1.33 0.29; O -2.11 2.13 0.96; O 0.19 3.32 -0.31; In 0.37 -2.07 2.65; In 1.29 1.00 3.09; O -2.79 0.90 -1.90", "H's_wavenumbers_cm⁻¹": [3246, 1026, 875], "trapped_electrons'_Kohn–Sham_level_eV": {"r²SCAN": -0.32, "HSE06": -0.9, "DD-PBE0": -1.56, "HISS": -1.47, "HSE06, relaxed": -0.94}, "formation_energy_eV": {"r²SCAN": 2.12, "HSE06": 1.92, "DD-PBE0": 1.62, "HISS": 1.65, "HSE06, relaxed": 1.88}, "of_which_the_images'_correction_in_r²SCAN_eV": 0.07, "relaxed_at_+1,_in_r²SCAN_at_the_lower_cutoff": {"over_the_form_given_at_+1_eV": 0.73, "film's_furthest_atom_from_its_first_place_Å": 1.26}}], "level_(+1/−1)_from_the_conduction_edge_eV": {"r²SCAN": 1.73, "HSE06": 1.78, "DD-PBE0": 1.48, "HISS": 1.61}, "that_level_with_each_form_at_−1_eV": {"searched as H⁻ on metal": {"r²SCAN": 1.73, "HSE06": 1.78, "DD-PBE0": 1.48, "HISS": 1.61}, "searched as a hydroxyl beside two trapped electrons": {"r²SCAN": 1.83, "HSE06": 1.78, "DD-PBE0": 1.48, "HISS": 1.61, "HSE06, relaxed": 1.74}}, "that_level_with_the_lower_forms_one_hop_away_eV": {"r²SCAN": 1.2, "HSE06": 1.19, "DD-PBE0": 0.88, "HISS": 0.91, "HSE06, relaxed": 1.14}, "stable_charge_at_the_conduction_edge,_before_any_hop": {"r²SCAN": "+1", "HSE06": "+1", "DD-PBE0": "+1", "HISS": "+1"}, "those_methods_agree_on_it": true, "notes": ["At charge +1, it settled outside the places or the bonding that were searched, and the values are for where it went.", "At charge +1, the film doesn't go back once the defect is undone, but in r²SCAN stays 0.19 eV over where it began.", "In the first form at −1, relaxing in HSE06 led to another structure, with a move of 0.7 Å, so that has no value.", "In the first form at −1, it settled outside the places or the bonding that were searched, and the values are for where it went.", "In the second form at −1, the film doesn't go back once the defect is undone, but in r²SCAN stays 1.01 eV over where it began."], "note_on_the_runs": "A run of rough relaxations has up to four, with the time of all and the steps of the longest.", "run_times": ["rough r²SCAN relaxations of a search, in our DFT code, 30 runs (177 to 178 atoms): 35 to 670 s each on 8 vCPUs (AMD EPYC, Intel Xeon).", "relaxations with a learned potential, and not DFT, 2 runs (178 atoms): 9 to 10 s each on one shared H100.", "rough r²SCAN relaxations of a search, in our DFT code, 30 runs (177 to 178 atoms): 100 to 2,065 s each on 4 vCPUs (AMD EPYC, Intel Xeon).", "r²SCAN relaxation and single point, in our DFT code, 5 runs (177 to 178 atoms): 187 to 1,426 s each on 8 vCPUs (AMD EPYC, Intel Xeon).", "single points in HSE06, DD-PBE0, HISS, with the search for lower states, in our DFT code, 2 runs (178 atoms): 819 to 1,654 s each on 16 vCPUs (AMD EPYC, Intel Xeon).", "HSE06 relaxation and single point, in our DFT code, 2 runs (178 atoms): 457 to 524 s each on 16 vCPUs (AMD EPYC).", "r²SCAN force constants by finite differences, in our DFT code, 3 runs (178 atoms): 402 to 586 s each on 8 vCPUs (AMD EPYC, Intel Xeon).", "the molecule H₂ in each method, in our DFT code (2 atoms): 65 s on one H200.", "single points in HSE06, DD-PBE0, HISS, with the search for lower states, in our DFT code (178 atoms): 48 s on one H100.", "HSE06 relaxation and single point, in our DFT code (178 atoms): 26 s on one H100.", "r²SCAN relaxation and single point, in our DFT code (177 atoms): 12 s on one H200.", "single points in HSE06, DD-PBE0, HISS, with the search for lower states, in our DFT code (177 atoms): 38 s on one H200.", "HSE06 relaxation and single point, in our DFT code (177 atoms): 21 s on one H200.", "single points in r²SCAN, HSE06, DD-PBE0, HISS, with the search for lower states, in our DFT code (177 atoms): 131 s on one H200.", "single points in HSE06, with the search for lower states, in our DFT code (177 atoms): 39 s on one H200."]}